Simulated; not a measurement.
{"formula": "Hf2Ni6Pt", "space_group": "C2/m", "property": "plasma frequency and Fermi velocity", "method": {"name": "r²SCAN", "program": "The DFT code and BoltzTraP2 26.3.1", "known_error": "In our tests on 28 metals, its plasma frequencies missed the measured ones by 13% in the median and were mostly too high, most of all in the magnets Fe and FeSn, at 1.7 and 2.6 times the measured."}, "notes": ["BoltzTraP2 interpolated the bands from 11176 irreducible k-points. The sums over the Fermi surface are at 300 K, without spin–orbit coupling. The plasma frequency is Drude's, unscreened. All electrons are taken to have one mean free path λ, which isn't calculated. Correlations that make electrons heavier are left out."], "structure": {"cell": {"a": 4.603, "b": 8.556, "c": 6.304, "beta": 107.3}, "sites": [["Hf", "4i", 0.3806, 0, 0.7202], ["Ni", "4e", 0.25, 0.25, 0], ["Ni", "8j", 0.1394, 0.1692, 0.3487], ["Pt", "2a", 0, 0, 0]], "relaxed_in": "r²SCAN", "starting_structure": "a calculated one, made by putting other elements into a structure from the Materials Project or the Crystallography Open Database and relaxing it with the learned potential PET-OMat"}, "values": {"plasma_frequency_eV": 3.45, "rms_fermi_velocity_1e5_m_per_s": 2.86, "resistivity_times_mean_free_path_1e-16_ohm_m2": 12.8, "lowest_plasma_frequency_eV": 3.22, "highest_plasma_frequency_eV": 3.72, "resistivity_times_mean_free_path_along_best_axis_1e-16_ohm_m2": 10.7, "resistivity_times_mean_free_path_along_worst_axis_1e-16_ohm_m2": 15.1}, "ground_state": {"method": "r²SCAN", "program": "dft", "energy_above_hull_meV_per_atom": 81, "magnetic_order": "none"}, "notes_on_the_results": {"notes": ["The plasma frequency is 3.72 eV at 15° from c, 3.39 at 15° from the normal to the bc plane and 3.22 along b, with a root mean square of 3.45. On their own k-mesh, these sums have 0.73 states per eV and atom at the Fermi level.", "The resistivity times λ is 10.7 × 10⁻¹⁶ Ω m² at 14° from c, 13.4 at 14° from the normal to the bc plane and 15.1 along b, with a harmonic mean of 12.8."]}, "run_times": {"this_property": ["r²SCAN single point with band energies, 22 runs (9 atoms, 432 k-points): from 16 s (bands at 196 k-points) to 52 s (bands at 1,117 k-points) on 16 vCPUs (AMD EPYC), summing to 10 min.", "BoltzTraP2, band interpolation and Boltzmann transport, 3 runs (9 atoms, 8 bands): from 6 s (196 irreducible k-points) to 12 s (1,288 irreducible k-points) on 4 vCPUs (AMD EPYC), summing to 25 s.", "BoltzTraP2, band interpolation and Boltzmann transport, 2 runs (9 atoms, 8 bands): 39 s (3,943 irreducible k-points) and 6.3 min (11,176 irreducible k-points) on 32 vCPUs (AMD EPYC).", "Together these used 6.5 vCPU-hours."]}}